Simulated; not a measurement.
{"formula": "Gd2Si2O7", "space_group": "Pnma", "property": "surface energy and band edges", "of": {"face": "(2 1 0)", "termination": "O, with O at 0.33 Å beneath it as cut"}, "method": {"name": "r²SCAN on a slab, with HSE06 for the band edges that are marked so", "program": "dft", "known_error": "Magnets with a gap are untested, and on ten faces of other crystals ionisation energies were on average 0.8 eV too low in r²SCAN and 0.4 eV off in HSE06, and up to 1.7 and 1.1 too low."}, "notes": ["The slab was started in the crystal's magnetic order, and no other was tried at the face.", "The band edges are the crystal's own, and leave out the face's states in the gap.", "The moments are sizes, for each element's outermost atoms, however deep those lie. Each is within a sphere whose radius is about 0.4 of its atom's shortest bond, so a change in that bond at the face changes the value by that alone.", "The cut isn't flat, but goes round some atoms.", "The cut breaks 11.0 Gd–O (2.26 to 2.37 Å) bonds per nm², for the two new faces together.", "The slab's atoms weren't shaken in DFT, so any distortion that orders the orbitals at the face may have been missed. In our tests with a U on six faces whose ions have a choice of orbitals, shaking lowered two surface energies, by 12 and 23%.", "The slab is bare and stoichiometric. A learned potential (PET-OMat, with Tb for Gd) chose its cut and starting positions, from which r²SCAN relaxed it, with its middle held. A reconstruction may have been missed.", "The remaining notes are on the crystal's structure and ground state.", "The gap in r²SCAN is typically 20 to 30% too narrow, by our tests.", "r²SCAN can choose the wrong magnetic order, or give one to a crystal that really has none."], "caution": "Some of these results are doubtful; see the notes after them.", "values": {"surface_energy_J_per_m2": 1.14, "ionisation_energy_eV": 7.88, "electron_affinity_eV": 2.92, "ionisation_energy_hse06_eV": 8.72, "electron_affinity_hse06_eV": 1.84, "gap_at_face_eV": 3.83, "filled_surface_states_above_valence_top_eV": 0.62, "empty_surface_states_below_conduction_bottom_eV": 0.51, "tensile_surface_stress_averaged_over_directions_N_per_m": 0.2, "outer_atoms_move_out_from_slab_middle_A": {"O": -0.15}, "moment_within_spheres_of_topmost_atoms_μB": {"Gd": 6.81}, "their_moment_within_spheres_in_the_crystal_μB": {"Gd": 6.85}}, "structure": {"cell": {"a": 13.864, "b": 8.291, "c": 5.066}, "sites": [["Gd", "8d", 0.1255, 0.0082, 0.1617], ["Si", "4c", 0.18, 0.25, 0.6233], ["Si", "4c", 0.461, 0.25, 0.1236], ["O", "4c", 0.0796, 0.25, 0.442], ["O", "4c", 0.1546, 0.25, 0.9328], ["O", "4c", 0.4011, 0.25, 0.8503], ["O", "8d", 0.0471, 0.584, 0.7891], ["O", "8d", 0.2317, 0.0883, 0.5162]], "relaxed_in": "r²SCAN", "starting_structure": "a measured one from the Crystallography Open Database", "slab": {"atoms": 132, "thickness_A": 16.0, "surface_cell": {"a": 5.07, "b": 21.61, "gamma": 90.0}}}, "ground_state": {"method": "r²SCAN", "program": "dft", "energy_above_hull_meV_per_atom": 0, "magnetic_order": "antiferromagnetic", "kind_of_order_is_decided_in_this_method": false}, "notes_on_the_results": {"notes": ["The surface stress isn't converged with thickness: a thinner slab gives -0.1 N/m.", "The remaining notes are on the crystal's structure and ground state.", "The crystal's relaxation began in space group Pna2_1 with 44 atoms in the primitive cell, and ended within 0.03 Å of the higher symmetry of space group Pnma.", "The magnetic order is undecided, since the lowest states are too close to rank with confidence."]}, "run_times": {"this_property": ["The learned potential PET-OMat, first guess at the structure, which DFT may not use (44 atoms): 12 s on 4 vCPUs (AMD EPYC).", "The learned potential PET-OMat, screening and relaxations of candidate slabs, 4 runs: from 2.2 min (at most 96 atoms, 1 face) to 17 min (at most 200 atoms, 8 faces) on 16 vCPUs (AMD EPYC), summing to 26 min.", "r²SCAN relaxation in a fixed cell, 8 runs (spin-polarised, cell with vacuum): from 4.1 min (44 atoms, 8 k-points, 5 steps) to 2.3 h (132 atoms, 8 k-points, 7 steps) on 16 vCPUs (AMD EPYC), summing to 5.8 h.", "r²SCAN single point, 15 runs (spin-polarised): from 56 s (44 atoms, 6 k-points, cell with vacuum) to 16 min (132 atoms, 8 k-points, cell with vacuum) on 16 vCPUs (AMD EPYC), summing to 62 min.", "r²SCAN single point with band energies, 5 runs (spin-polarised): from 71 s (44 atoms, 18 k-points, bands at 1 k-point) to 42 min (132 atoms, 8 k-points, bands at 18 k-points, cell with vacuum) on 16 vCPUs (AMD EPYC), summing to 2.0 h.", "HSE06 single point with band energies (44 atoms, 18 k-points, bands at 1 k-point, spin-polarised): 8.3 min on 32 vCPUs (AMD EPYC).", "HSE06 single point, 2 runs (44 atoms, 6 k-points, spin-polarised, cell with vacuum): 28 to 32 min each on 16 vCPUs (AMD EPYC).", "HSE06 single point, 2 runs (88 atoms, 3 k-points, spin-polarised, cell with vacuum): 45 to 69 min each on 32 vCPUs (AMD EPYC).", "Together these used 230 vCPU-hours.", "These runs were for 4 cuts of its faces together."]}}